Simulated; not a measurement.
{"formula": "CaHCl", "space_group": "P4/nmm", "property": "Seebeck coefficient against doping and temperature", "of": {"carriers": "electrons"}, "method": {"name": "Boltzmann equation at a constant relaxation time, on HSE06's bands with spin–orbit coupling, as our own script fitted them to its levels and r²SCAN's", "program": "The DFT code and BoltzTraP2 26.3.1", "known_error": "In our only tests with gaps over 1 eV in r²SCAN, on three oxides and TiCoSb, whose gaps reach 2.2 eV, it fell short of all 14 measured coefficients, typically by a third."}, "notes": ["BoltzTraP2 interpolated the bands from 118 k-points that symmetry leaves distinct, and misses further points near the edges by about 1 meV.", "Each mass is that of one parabolic band with as many electrons and the same conductivity or Seebeck coefficient.", "The values without an axis are for grains of all orientations side by side.", "While one sign of carrier conducts, the coefficient depends on how the relaxation time changes with energy, and not on its length. The second set of values has scattering in proportion to the density of states, which in doped crystals missed measurements by more, nearly always falling short, and sometimes had the wrong sign.", "Doping only moves the Fermi level in the static crystal's bands, which is crude at 10²¹ per cm³. Phonon drag and polarons are left out, and whether the crystal can be so doped or so heated isn't calculated.", "The remaining notes are on the crystal's structure and ground state.", "The gap in r²SCAN is typically 20 to 30% too narrow, by our tests."], "values": {"net_doping_per_cm3": [1e+18, 1e+19, 1e+20, 1e+21], "seebeck_coefficient_microvolt_per_K": {"300 K": [-437, -244, -86, -26], "600 K": [-527, -331, -150, -55], "900 K": [-584, -387, -200, -82]}, "seebeck_coefficient_with_scattering_by_density_of_states_microvolt_per_K": {"300 K": [-387, -198, -56, -1], "600 K": [-476, -281, -106, -8], "900 K": [-526, -330, -144, -17]}, "seebeck_coefficient_by_axis_microvolt_per_K": {"a": {"300 K": [-438, -244, -87, -28], "600 K": [-529, -333, -153, -54], "900 K": [-587, -390, -203, -78]}, "c": {"300 K": [-434, -240, -81, -18], "600 K": [-519, -322, -139, -57], "900 K": [-570, -372, -184, -107]}}, "conductivity_over_relaxation_time_1e18_per_ohm_m_s": {"300 K": [0.045, 0.45, 4.4, 34], "600 K": [0.044, 0.44, 4.2, 34], "900 K": [0.042, 0.42, 4.1, 33]}, "conductivity_over_relaxation_time_by_axis_1e18_per_ohm_m_s": {"a": {"300 K": [0.054, 0.54, 5.3, 45], "600 K": [0.053, 0.53, 5.2, 45], "900 K": [0.051, 0.51, 5.0, 43]}, "c": {"300 K": [0.027, 0.27, 2.5, 11], "600 K": [0.025, 0.25, 2.4, 13], "900 K": [0.023, 0.23, 2.2, 14]}}, "fermi_level_above_the_conduction_band_bottom_eV": {"300 K": [-0.06, 0.0, 0.12, 0.47], "600 K": [-0.19, -0.06, 0.1, 0.46], "900 K": [-0.33, -0.15, 0.06, 0.44]}, "conductivity_mass_in_electron_masses": {"300 K": [0.62, 0.63, 0.65, 0.83], "600 K": [0.64, 0.65, 0.66, 0.83], "900 K": [0.67, 0.67, 0.69, 0.84]}, "seebeck_mass_in_electron_masses": {"300 K": [0.64, 0.64, 0.65, 0.88], "600 K": [0.65, 0.65, 0.66, 0.92], "900 K": [0.67, 0.67, 0.69, 0.96]}, "highest_power_factor_over_relaxation_time_1e10_W_per_m_K2_s": {"300 K": 3.5, "600 K": 10, "900 K": 23}, "doping_at_that_power_factor_per_cm3": {"300 K": 5e+19, "600 K": 1e+21, "900 K": 1e+21}, "seebeck_coefficient_at_that_power_factor_microvolt_per_K": {"300 K": -130, "600 K": -55, "900 K": -82}, "with_a_coefficient_of_at_least_100_microvolt_per_K": {"highest_power_factor_over_relaxation_time_1e10_W_per_m_K2_s": {"600 K": 9.7, "900 K": 20}, "doping_at_that_power_factor_per_cm3": {"600 K": 1e+20, "900 K": 5e+20}, "seebeck_coefficient_at_that_power_factor_microvolt_per_K": {"600 K": -133, "900 K": -101}}, "gap_of_these_bands_eV": 4.97}, "structure": {"origin_choice": 2, "cell": {"a": 3.806, "c": 6.914}, "sites": [["Ca", "2c", 0.25, 0.25, 0.1914], ["H", "2a", 0.75, 0.25, 0], ["Cl", "2c", 0.25, 0.25, 0.6532]], "relaxed_in": "r²SCAN", "starting_structure": "a calculated one from the Materials Project"}, "ground_state": {"method": "r²SCAN", "program": "dft", "energy_above_hull_meV_per_atom": 0, "magnetic_order": "none"}, "notes_on_the_results": {"notes": ["The bands are r²SCAN's, corrected by a fit to HSE06's own levels at 60 k-points. Near the edges the fit misses a point that is left out of it by about 3 meV, on average.", "The bands have a gap of 4.97 eV, against a gap of 4.25 eV in r²SCAN with spin–orbit coupling.", "Within 0.3 eV of their bottom, the conduction bands have minima at Z (one valley). Valleys with a barrier of under 15 meV between them count as one.", "The highest power factor is sought among the dopings of 10¹⁷ to 10²¹ per cm³ that give the coefficient the carriers' own sign, and leave the Fermi level within 0.5 eV of the gap. At 600 and 900 K it is still rising at one of those limits. At 600 and 900 K its coefficient is under 100 μV/K in size, so the carriers' own conduction of heat would leave a poor thermoelectric."]}, "run_times": {"this_property": ["r²SCAN+SOC single point with band energies, 4 runs (6 atoms, 100 k-points): from 6 s (bands at 3 k-points) to 14 s (bands at 20 k-points) on 4 vCPUs, summing to 41 s.", "r²SCAN+SOC single point with band energies (6 atoms, 100 k-points, bands at 69 k-points): 7 s on 16 vCPUs (AMD EPYC).", "Gaussian-process model of a hybrid's correction to the bands, 3 runs: 1 to 2 s each on 4 vCPUs (AMD EPYC), summing to 4 s.", "HSE06+SOC single point with band energies, 2 runs (6 atoms, 75 k-points, light settings): 27 s (bands at 20 k-points) and 30 s (bands at 28 k-points) on 16 vCPUs (AMD EPYC).", "BoltzTraP2, band interpolation and Boltzmann transport (6 atoms, 4 bands, 118 irreducible k-points): 5 s on 4 vCPUs (AMD EPYC).", "BoltzTraP2, band interpolation and search for valleys (6 atoms, 4 bands, 118 irreducible k-points): 3 s on 4 vCPUs (AMD EPYC).", "Together these used 21 vCPU-minutes."]}}